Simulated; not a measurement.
{"material": "Hf₃Rh₅ on Si(111)", "family": "metallic compounds on silicon and germanium", "design": {"semiconductor": "Si", "face": "(111)", "contact": "Hf3Rh5"}, "name": "Hf₃Rh₅ on Si(111)", "semiconductor": "Si", "semiconductor_face": "(111)", "contact": "Hf3Rh5", "contact_structure": "relaxed from COD 1523697", "contact_space_group": "Pbam", "spin": "none, so any magnetic order is left out", "terminating_element": null, "segregated_element": null, "method": "Periodic cells of alternating semiconductor and contact, each with two interfaces and its own orientation of the contact, which takes the strain. The learned potential PET-MAD chose each cell's endings and arrangement. Our DFT code then relaxed all but the semiconductor's middle in r²SCAN (PAW, 480 eV). A barrier joins r²SCAN's Fermi level to the bulk's HSE06 band edges through the electrostatic potential in that middle, with spin–orbit coupling in the valence edge. It and the interface energy are means of the cell's two interfaces. The interface energy is against the bulk semiconductor and the strained contact, whose strain energy is the learned potential's, at the chemical potentials given, which are in the middle of any range that is left free, and against the pure element for any added atoms. That with no reservoir has each cell at the potentials that favour it least, of those that the two crystals allow. A relaxation has settled once its forces are under 0.12 eV/Å and the next step promises under 0.03 eV, or once they are under 0.35 eV/Å and two steps have gained under 0.03 eV.", "check_against_measurements": {"summary": "This method failed its comparison with measurements on such contacts. Against published barriers of 12 compound contacts on Si and Ge, half of them sputtered nitrides and most with one reading, it was 0.30 eV off (root mean square). The difference between two contacts was 0.36 eV off, which is worse than the 0.26 eV of predicting none, and had the right sign in only 7 of 18 pairs that differ by 0.2 eV or more. Three of the nitrides, including the worst miss, had an amorphous layer at the interface, which the calculation lacks, but it fails without them too. SiGe and interface energies are unchecked. So these values are this method's, and aren't known to be a real contact's.", "properties": {}}, "notes": ["every interface is clean and at 0 K; the search lets the outer 3 to 4 Å of each crystal mix, which for a reactive metal can take up most or all of the contact, as that may be only 11 Å thick", "the search is short and can miss the lowest arrangement, and the barriers have no image lowering or band bending", "the k-mesh is shifted to leave out the zone's centre, so states at a band's very edge aren't sampled; a negative barrier means that the Fermi level lies in the band, and its size is rough", "VASP supplied the band edges' small steps from the k-mesh to the true extrema, and the spin–orbit shift"], "caution": "Some of these results are doubtful; see the notes after them.", "electron_barrier_eV": 0.62, "hole_barrier_eV": 0.5, "hse06_band_gap_eV": 1.12, "interface_energy_J_per_m2": -0.01, "interface_energy_with_no_reservoir_J_per_m2": 0.59, "values_are": "means over the cells", "cells_without_a_result": 0, "barrier_standard_error_eV": 0.14, "barrier_standard_error_is": "from these cells' scatter", "chemical_potentials_against_the_elements_eV": {"Si": 0.0, "Hf": -1.26, "Rh": -0.76}, "cells": [{"contact_face": "(010)", "contact_strains_percent": [0.5, -3.6], "area_angstrom2": 115.3, "formula": "Hf50Rh94Si143", "electron_barrier_eV": 0.76, "hole_barrier_eV": 0.36, "interface_energy_J_per_m2": -0.05, "k_mesh": [4, 2, 1], "largest_force_eV_per_angstrom": 0.101, "relaxation_settled": true, "thickest_mixed_layer_angstrom": 3.9, "contact_atoms": 144, "contact_atoms_over_3.6_angstrom_from_the_semiconductors": 87, "structure_from_the_learned_potential": {"lattice_angstrom": [[-1.923, 9.993, 0.0], [-11.539, 0.0, 0.0], [4.147, 3.151, 43.714]], "species": ["Rh", "Rh", "Rh", "Rh", "Rh", "Hf", "Hf", "Hf", "Hf", "Hf", "Si", "Rh", "Rh", "Rh", "Rh", "Rh", "Rh", "Rh", "Rh", "Rh", "Hf", "Hf", "Hf", "Hf", "Hf", "Si", "Si", "Si", "Si", "Si", "Rh", "Rh", "Rh", "Rh", "Si", "Si", "Rh", "Si", "Rh", "Rh", "Rh", "Si", "Si", "Si", "Si", "Si", "Si", "Si", "Si", "Si", "Si", "Si", "Si", "Si", "Si", "Si", "Si", "Si", "Si", "Si", "Si", "Si", "Si", "Si", "Si", "Si", "Si", "Si", "Si", "Si", "Si", "Si", "Si", "Si", "Si", "Si", "Si", "Si", "Si", "Si", "Si", "Si", "Si", "Si", "Si", "Si", "Si", "Si", "Si", "Si", "Si", "Si", "Si", "Si", "Si", "Si", "Si", "Si", "Si", "Si", "Si", "Si", "Si", "Si", "Si", "Si", "Si", "Si", "Si", "Si", "Si", "Si", "Si", "Si", "Si", "Si", "Si", "Si", "Si", "Si", "Si", "Si", "Si", "Si", "Si", "Si", "Si", "Si", "Si", "Si", "Si", "Si", "Si", "Si", "Si", "Si", "Si", "Si", "Si", "Si", "Si", "Si", "Si", "Si", "Si", "Si", "Si", "Si", "Si", "Si", "Si", "Si", "Si", "Si", "Si", "Si", "Si", "Si", "Si", "Si", "Si", "Si", "Rh", "Si", "Si", "Rh", "Si", "Si", "Si", "Si", "Rh", "Rh", "Si", "Si", "Si", "Si", "Rh", "Si", "Rh", "Rh", "Rh", "Rh", "Rh", "Si", "Rh", "Rh", "Si", "Hf", "Hf", "Hf", "Hf", "Hf", "Rh", "Rh", "Rh", "Rh", "Rh", "Hf", "Rh", "Rh", "Hf", "Hf", "Rh", "Hf", "Rh", "Rh", "Hf", "Rh", "Rh", "Rh", "Rh", "Rh", "Hf", "Hf", "Hf", "Hf", "Hf", "Rh", "Rh", "Rh", "Rh", "Rh", "Rh", "Rh", "Rh", "Rh", "Rh", "Hf", "Hf", "Hf", "Hf", "Hf", "Rh", "Rh", "Rh", "Rh", "Rh", "Hf", "Hf", "Hf", "Hf", "Hf", "Rh", "Rh", "Rh", "Rh", "Rh", "Rh", "Rh", "Rh", "Rh", "Rh", "Hf", "Hf", "Hf", "Hf", "Hf", "Rh", "Rh", "Rh", "Rh", "Rh", "Rh", "Rh", "Rh", "Rh", "Rh", "Hf", "Hf", "Hf", "Hf", "Hf", "Rh", "Rh", "Rh", "Rh", "Rh", "Hf", "Hf", "Hf", "Hf", "Hf", "Rh", "Rh", "Rh", "Rh", "Rh"], "cartesian_positions_angstrom": [[-10.901, 9.595, -15.884], [-2.454, 1.648, -15.838], [-5.927, 7.582, -15.834], [-12.41, 5.633, -15.781], [-7.46, 3.631, -15.729], [-11.605, 0.494, -15.563], [-8.518, 8.559, -15.423], [-9.965, 4.728, -15.365], [-5.033, 2.658, -15.342], [-3.493, 6.611, -15.313], [-0.649, 3.167, -14.515], [-4.094, 9.134, -14.555], [-9.698, 2.095, -14.514], [-4.617, 0.131, -14.45], [-2.805, 4.116, -14.314], [-12.974, 8.127, -14.38], [-10.548, 7.161, -14.332], [-5.564, 5.111, -14.127], [-7.968, 6.192, -14.124], [-7.172, 1.236, -14.041], [-10.999, 9.546, -13.213], [-2.536, 1.34, -13.126], [-5.858, 7.752, -13.079], [-7.784, 3.691, -13.038], [-12.533, 5.709, -12.997], [-11.417, 1.194, -12.936], [-4.354, 3.68, -12.69], [-8.024, 9.58, -12.693], [-9.784, 5.689, -12.642], [-2.986, 8.353, -12.658], [-10.687, 3.567, -12.422], [-3.726, 6.027, -12.196], [-4.984, 1.597, -11.901], [-9.232, 7.765, -11.801], [-5.981, 5.345, -11.616], [-7.441, 1.494, -11.544], [-9.859, 1.141, -11.191], [-0.764, 2.514, -11.013], [-0.912, 0.061, -10.832], [-6.554, 8.984, -10.864], [-2.851, 3.432, -10.77], [-9.096, 3.374, -10.616], [-11.45, 6.828, -10.592], [-6.011, 3.25, -10.557], [-4.312, 7.978, -10.572], [-7.452, 6.846, -10.524], [-3.192, 0.877, -10.412], [-12.384, 8.959, -10.407], [-9.913, 9.52, -10.374], [-2.304, 5.731, -10.387], [-2.024, 3.329, -8.449], [-3.7, 6.756, -8.416], [-1.976, 9.984, -8.393], [-9.576, 3.328, -8.291], [-5.807, 9.998, -8.28], [-11.457, 6.618, -8.234], [-5.812, 3.348, -8.217], [-7.603, 6.633, -8.2], [-9.626, 9.932, -8.118], [-3.859, 4.499, -7.514], [-11.58, 4.375, -7.538], [-1.952, 1.132, -7.474], [-9.659, 1.091, -7.483], [-5.676, 7.774, -7.464], [-5.776, 1.116, -7.46], [-1.837, 7.802, -7.451], [-7.708, 4.436, -7.418], [-9.547, 7.71, -7.415], [-7.693, 4.442, -5.104], [-9.616, 7.773, -5.104], [-9.616, 1.11, -5.104], [-3.846, 4.442, -5.104], [-5.77, 7.773, -5.104], [-5.77, 1.11, -5.104], [-11.539, 4.442, -5.104], [-1.923, 7.773, -5.104], [-1.923, 1.11, -5.104], [-5.77, 5.552, -4.318], [-7.693, 8.883, -4.318], [-7.693, 2.221, -4.318], [-1.923, 5.552, -4.318], [-3.846, 8.883, -4.318], [-3.846, 2.221, -4.318], [-9.616, 5.552, -4.318], [-11.539, 8.883, -4.318], [-11.539, 2.221, -4.318], [-5.77, 5.552, -1.963], [-7.693, 8.883, -1.963], [-7.693, 2.221, -1.963], [-1.923, 5.552, -1.963], [-3.846, 8.883, -1.963], [-3.846, 2.221, -1.963], [-9.616, 5.552, -1.963], [-11.539, 8.883, -1.963], [-11.539, 2.221, -1.963], [-3.846, 6.662, -1.178], [-5.77, 9.993, -1.178], [-5.77, 3.331, -1.178], [-11.539, 6.662, -1.178], [-1.923, 9.993, -1.178], [-1.923, 3.331, -1.178], [-7.693, 6.662, -1.178], [-9.616, 9.993, -1.178], [-9.616, 3.331, -1.178], [-3.846, 6.662, 1.178], [-5.77, 9.993, 1.178], [-5.77, 3.331, 1.178], [-11.539, 6.662, 1.178], [-1.923, 9.993, 1.178], [-1.923, 3.331, 1.178], [-7.693, 6.662, 1.178], [-9.616, 9.993, 1.178], [-9.616, 3.331, 1.178], [-1.923, 7.773, 1.963], [-1.923, 1.11, 1.963], [-3.846, 4.442, 1.963], [-9.616, 7.773, 1.963], [-9.616, 1.11, 1.963], [-11.539, 4.442, 1.963], [-5.77, 7.773, 1.963], [-5.77, 1.11, 1.963], [-7.693, 4.442, 1.963], [-1.923, 7.773, 4.318], [-1.923, 1.11, 4.318], [-3.846, 4.442, 4.318], [-9.616, 7.773, 4.318], [-9.616, 1.11, 4.318], [-11.539, 4.442, 4.318], [-5.77, 7.773, 4.318], [-5.77, 1.11, 4.318], [-7.693, 4.442, 4.318], [-11.539, 8.883, 5.104], [-11.539, 2.221, 5.104], [-1.923, 5.552, 5.104], [-7.693, 8.883, 5.104], [-7.693, 2.221, 5.104], [-9.616, 5.552, 5.104], [-3.846, 8.883, 5.104], [-3.846, 2.221, 5.104], [-5.77, 5.552, 5.104], [-11.552, 2.196, 7.402], [-11.619, 8.879, 7.424], [-9.638, 5.548, 7.43], [-3.85, 2.225, 7.448], [-7.667, 8.89, 7.462], [-1.916, 5.584, 7.499], [-7.684, 2.177, 7.497], [-5.782, 5.566, 7.493], [-3.846, 8.984, 7.571], [-9.626, 3.299, 8.173], [-9.655, 9.9, 8.177], [-7.731, 6.655, 8.234], [-1.929, 3.328, 8.266], [-11.512, 6.684, 8.283], [-3.867, 6.72, 8.251], [-5.766, 3.33, 8.254], [-11.504, 0.071, 8.439], [-3.895, 0.083, 8.421], [-9.633, 8.912, 10.297], [-10.081, 2.681, 10.386], [-1.22, 2.68, 10.464], [-8.359, 6.777, 10.501], [-11.011, 6.825, 10.594], [-3.835, 6.558, 10.599], [-5.243, 3.027, 10.52], [-11.303, 0.711, 10.77], [-4.29, 0.734, 10.775], [-3.268, 4.241, 10.788], [-11.537, 4.595, 11.078], [-11.899, 8.937, 11.209], [-9.216, 4.709, 11.392], [-7.54, 8.879, 11.464], [-1.625, 6.458, 11.542], [-5.49, 7.641, 12.0], [-7.126, 3.795, 12.099], [-1.496, 0.721, 12.271], [-3.122, 8.305, 12.345], [-9.652, 10.086, 12.427], [-9.166, 2.108, 12.504], [-6.021, 1.671, 12.34], [-4.885, 4.764, 12.429], [-1.812, 4.091, 12.61], [-7.387, 6.258, 12.706], [-9.84, 6.568, 12.869], [-3.553, 0.036, 12.904], [-11.877, 7.693, 13.167], [-11.313, 3.037, 13.336], [-10.62, 0.254, 13.853], [-3.978, 2.544, 13.944], [-7.579, 8.497, 14.073], [-2.482, 6.32, 14.17], [-8.989, 4.346, 14.228], [-5.123, 7.261, 14.294], [-1.503, 1.674, 14.421], [-6.566, 3.515, 14.423], [-11.541, 5.211, 14.575], [-10.134, 9.341, 14.573], [-3.585, 9.112, 15.249], [-8.978, 1.987, 15.549], [-2.421, 4.052, 15.664], [-6.504, 1.141, 15.515], [-4.923, 5.065, 15.695], [-4.049, 0.155, 15.656], [-9.977, 7.059, 15.703], [-7.438, 6.114, 15.673], [-12.543, 8.041, 15.728], [-11.323, 2.94, 16.094], [-3.336, 6.841, 16.784], [-8.314, 8.797, 16.826], [-11.497, 0.473, 16.703], [-4.839, 2.706, 16.794], [-9.792, 4.812, 16.93], [-12.483, 5.769, 17.286], [-5.907, 7.806, 17.231], [-10.92, 9.784, 17.285], [-2.449, 1.743, 17.273], [-7.43, 3.747, 17.27], [-10.487, 7.308, 18.32], [-3.93, 9.281, 18.228], [-6.995, 1.304, 18.256], [-12.065, 3.367, 18.502], [-5.51, 5.322, 18.285], [-12.985, 8.302, 18.5], [-4.502, 0.311, 18.489], [-9.52, 2.294, 18.443], [-3.011, 4.323, 18.477], [-7.977, 6.327, 18.516], [-3.43, 6.8, 19.524], [-8.422, 8.791, 19.538], [-11.505, 0.8, 19.496], [-4.964, 2.782, 19.528], [-9.954, 4.806, 19.606], [-12.362, 5.793, 20.007], [-5.819, 7.769, 19.957], [-10.83, 9.75, 19.969], [-2.356, 1.768, 19.982], [-7.355, 3.77, 19.971], [-12.496, 8.125, 21.186], [-4.018, 0.114, 21.158], [-9.023, 2.113, 21.129], [-2.479, 4.119, 21.171], [-7.466, 6.123, 21.169], [-3.446, 9.123, 21.125], [-6.524, 1.122, 21.148], [-11.521, 3.122, 21.216], [-4.964, 5.115, 21.116], [-9.981, 7.123, 21.16], [-2.605, 6.464, 22.363], [-7.605, 8.469, 22.35], [-10.688, 0.483, 22.339], [-4.136, 2.468, 22.345], [-9.14, 4.474, 22.347], [-11.543, 5.443, 22.802], [-5.001, 7.435, 22.774], [-10.008, 9.432, 22.765], [-1.541, 1.438, 22.786], [-6.529, 3.456, 22.749], [-12.011, 7.916, 23.871], [-5.45, 9.914, 23.833], [-8.499, 1.918, 23.759], [-1.976, 3.928, 23.886], [-6.995, 5.94, 23.877], [-2.972, 8.907, 24.002], [-6.011, 0.919, 23.987], [-10.987, 2.907, 24.019], [-4.485, 4.937, 23.961], [-9.502, 6.938, 23.978], [-2.483, 6.437, 25.072], [-7.494, 8.407, 25.047], [-10.599, 0.392, 25.037], [-4.009, 2.465, 25.041], [-9.017, 4.487, 25.038], [-11.631, 5.497, 25.538], [-5.088, 7.484, 25.524], [-10.123, 9.458, 25.491], [-1.648, 1.441, 25.516], [-6.621, 3.481, 25.464], [-3.412, 9.093, 26.699], [-6.51, 1.086, 26.574], [-11.519, 3.121, 26.607], [-4.923, 5.122, 26.622], [-9.962, 7.148, 26.65], [-12.458, 8.102, 26.79], [-4.008, 0.112, 26.638], [-9.028, 2.102, 26.518], [-2.429, 4.125, 26.832], [-7.405, 6.123, 26.848]]}, "structure_relaxed_in_r2scan": {"lattice_angstrom": [[-1.923, 9.993, 0.0], [-11.539, 0.0, 0.0], [4.164, 3.148, 43.694]], "species": ["Rh", "Rh", "Rh", "Rh", "Rh", "Hf", "Hf", "Hf", "Hf", "Hf", "Si", "Rh", "Rh", "Rh", "Rh", "Rh", "Rh", "Rh", "Rh", "Rh", "Hf", "Hf", "Hf", "Hf", "Hf", "Si", "Si", "Si", "Si", "Si", "Rh", "Rh", "Rh", "Rh", "Si", "Si", "Rh", "Si", "Rh", "Rh", "Rh", "Si", "Si", "Si", "Si", "Si", "Si", "Si", "Si", "Si", "Si", "Si", "Si", "Si", "Si", "Si", "Si", "Si", "Si", "Si", "Si", "Si", "Si", "Si", "Si", "Si", "Si", "Si", "Si", "Si", "Si", "Si", "Si", "Si", "Si", "Si", "Si", "Si", "Si", "Si", "Si", "Si", "Si", "Si", "Si", "Si", "Si", "Si", "Si", "Si", "Si", "Si", "Si", "Si", "Si", "Si", "Si", "Si", "Si", "Si", "Si", "Si", "Si", "Si", "Si", "Si", "Si", "Si", "Si", "Si", "Si", "Si", "Si", "Si", "Si", "Si", "Si", "Si", "Si", "Si", "Si", "Si", "Si", "Si", "Si", "Si", "Si", "Si", "Si", "Si", "Si", "Si", "Si", "Si", "Si", "Si", "Si", "Si", "Si", "Si", "Si", "Si", "Si", "Si", "Si", "Si", "Si", "Si", "Si", "Si", "Si", "Si", "Si", "Si", "Si", "Si", "Si", "Si", "Si", "Si", "Si", "Si", "Rh", "Si", "Si", "Rh", "Si", "Si", "Si", "Si", "Rh", "Rh", "Si", "Si", "Si", "Si", "Rh", "Si", "Rh", "Rh", "Rh", "Rh", "Rh", "Si", "Rh", "Rh", "Si", "Hf", "Hf", "Hf", "Hf", "Hf", "Rh", "Rh", "Rh", "Rh", "Rh", "Hf", "Rh", "Rh", "Hf", "Hf", "Rh", "Hf", "Rh", "Rh", "Hf", "Rh", "Rh", "Rh", "Rh", "Rh", "Hf", "Hf", "Hf", "Hf", "Hf", "Rh", "Rh", "Rh", "Rh", "Rh", "Rh", "Rh", "Rh", "Rh", "Rh", "Hf", "Hf", "Hf", "Hf", "Hf", "Rh", "Rh", "Rh", "Rh", "Rh", "Hf", "Hf", "Hf", "Hf", "Hf", "Rh", "Rh", "Rh", "Rh", "Rh", "Rh", "Rh", "Rh", "Rh", "Rh", "Hf", "Hf", "Hf", "Hf", "Hf", "Rh", "Rh", "Rh", "Rh", "Rh", "Rh", "Rh", "Rh", "Rh", "Rh", "Hf", "Hf", "Hf", "Hf", "Hf", "Rh", "Rh", "Rh", "Rh", "Rh", "Hf", "Hf", "Hf", "Hf", "Hf", "Rh", "Rh", "Rh", "Rh", "Rh"], "cartesian_positions_angstrom": [[-10.919, 9.61, -15.892], [-2.455, 1.68, -15.82], [-5.91, 7.594, -15.822], [-12.433, 5.615, -15.813], [-7.48, 3.607, -15.73], [-11.626, 0.532, -15.634], [-8.528, 8.594, -15.467], [-9.986, 4.707, -15.382], [-5.061, 2.645, -15.344], [-3.496, 6.628, -15.291], [-0.705, 3.21, -14.653], [-4.035, 9.155, -14.46], [-9.721, 2.058, -14.536], [-4.61, 0.104, -14.44], [-2.847, 4.107, -14.324], [-12.971, 8.168, -14.377], [-10.543, 7.165, -14.371], [-5.571, 5.086, -14.095], [-7.983, 6.179, -14.223], [-7.191, 1.24, -14.064], [-11.014, 9.529, -13.207], [-2.559, 1.357, -13.078], [-5.879, 7.69, -13.091], [-7.754, 3.74, -13.008], [-12.517, 5.735, -13.057], [-11.428, 1.18, -12.981], [-4.342, 3.627, -12.629], [-8.097, 9.535, -12.734], [-9.76, 5.65, -12.666], [-2.966, 8.218, -12.599], [-10.77, 3.545, -12.529], [-3.712, 5.956, -12.14], [-5.028, 1.517, -11.9], [-9.314, 7.725, -11.798], [-5.932, 5.297, -11.551], [-7.553, 1.506, -11.587], [-9.964, 1.146, -11.122], [-0.725, 2.428, -11.011], [-0.991, -0.017, -10.856], [-6.697, 8.847, -10.959], [-2.727, 3.454, -10.766], [-9.25, 3.446, -10.678], [-11.423, 6.878, -10.577], [-6.006, 3.179, -10.579], [-4.378, 7.919, -10.555], [-7.564, 6.713, -10.55], [-3.297, 0.622, -10.429], [-12.472, 8.945, -10.372], [-9.976, 9.521, -10.425], [-2.193, 5.7, -10.38], [-2.008, 3.331, -8.439], [-3.757, 6.763, -8.415], [-1.964, 9.96, -8.328], [-9.607, 3.328, -8.308], [-5.786, 10.032, -8.201], [-11.495, 6.614, -8.226], [-5.807, 3.348, -8.23], [-7.628, 6.606, -8.208], [-9.633, 9.929, -8.151], [-3.855, 4.5, -7.524], [-11.594, 4.374, -7.517], [-1.934, 1.153, -7.458], [-9.657, 1.094, -7.487], [-5.715, 7.78, -7.459], [-5.789, 1.12, -7.461], [-1.878, 7.771, -7.434], [-7.721, 4.414, -7.427], [-9.567, 7.706, -7.424], [-7.693, 4.442, -5.104], [-9.616, 7.773, -5.104], [-9.616, 1.11, -5.104], [-3.846, 4.442, -5.104], [-5.77, 7.773, -5.104], [-5.77, 1.11, -5.104], [-11.539, 4.442, -5.104], [-1.923, 7.773, -5.104], [-1.923, 1.11, -5.104], [-5.77, 5.552, -4.318], [-7.693, 8.883, -4.318], [-7.693, 2.221, -4.318], [-1.923, 5.552, -4.318], [-3.846, 8.883, -4.318], [-3.846, 2.221, -4.318], [-9.616, 5.552, -4.318], [-11.539, 8.883, -4.318], [-11.539, 2.221, -4.318], [-5.77, 5.552, -1.963], [-7.693, 8.883, -1.963], [-7.693, 2.221, -1.963], [-1.923, 5.552, -1.963], [-3.846, 8.883, -1.963], [-3.846, 2.221, -1.963], [-9.616, 5.552, -1.963], [-11.539, 8.883, -1.963], [-11.539, 2.221, -1.963], [-3.846, 6.662, -1.178], [-5.77, 9.993, -1.178], [-5.77, 3.331, -1.178], [-11.539, 6.662, -1.178], [-1.923, 9.993, -1.178], [-1.923, 3.331, -1.178], [-7.693, 6.662, -1.178], [-9.616, 9.993, -1.178], [-9.616, 3.331, -1.178], [-3.846, 6.662, 1.178], [-5.77, 9.993, 1.178], [-5.77, 3.331, 1.178], [-11.539, 6.662, 1.178], [-1.923, 9.993, 1.178], [-1.923, 3.331, 1.178], [-7.693, 6.662, 1.178], [-9.616, 9.993, 1.178], [-9.616, 3.331, 1.178], [-1.923, 7.773, 1.963], [-1.923, 1.11, 1.963], [-3.846, 4.442, 1.963], [-9.616, 7.773, 1.963], [-9.616, 1.11, 1.963], [-11.539, 4.442, 1.963], [-5.77, 7.773, 1.963], [-5.77, 1.11, 1.963], [-7.693, 4.442, 1.963], [-1.923, 7.773, 4.318], [-1.923, 1.11, 4.318], [-3.846, 4.442, 4.318], [-9.616, 7.773, 4.318], [-9.616, 1.11, 4.318], [-11.539, 4.442, 4.318], [-5.77, 7.773, 4.318], [-5.77, 1.11, 4.318], [-7.693, 4.442, 4.318], [-11.539, 8.883, 5.104], [-11.539, 2.221, 5.104], [-1.923, 5.552, 5.104], [-7.693, 8.883, 5.104], [-7.693, 2.221, 5.104], [-9.616, 5.552, 5.104], [-3.846, 8.883, 5.104], [-3.846, 2.221, 5.104], [-5.77, 5.552, 5.104], [-11.542, 2.167, 7.404], [-11.614, 8.872, 7.427], [-9.631, 5.54, 7.424], [-3.85, 2.216, 7.456], [-7.665, 8.88, 7.451], [-1.89, 5.577, 7.493], [-7.679, 2.174, 7.497], [-5.771, 5.548, 7.486], [-3.839, 8.967, 7.56], [-9.626, 3.3, 8.166], [-9.647, 9.896, 8.164], [-7.72, 6.644, 8.207], [-1.91, 3.321, 8.228], [-11.493, 6.678, 8.273], [-3.853, 6.704, 8.23], [-5.769, 3.321, 8.254], [-11.505, 0.05, 8.423], [-3.889, 0.06, 8.399], [-9.636, 8.913, 10.29], [-10.076, 2.634, 10.4], [-1.264, 2.722, 10.461], [-8.357, 6.781, 10.484], [-11.002, 6.846, 10.601], [-3.79, 6.559, 10.581], [-5.286, 2.987, 10.538], [-11.364, 0.722, 10.746], [-4.353, 0.712, 10.742], [-3.364, 4.217, 10.916], [-11.519, 4.596, 11.042], [-11.961, 8.929, 11.142], [-9.188, 4.707, 11.305], [-7.497, 8.808, 11.423], [-1.607, 6.457, 11.541], [-5.469, 7.588, 12.002], [-7.099, 3.769, 12.07], [-1.521, 0.77, 12.268], [-3.131, 8.328, 12.347], [-9.79, 10.091, 12.342], [-9.166, 2.152, 12.526], [-6.048, 1.562, 12.354], [-4.918, 4.951, 12.508], [-1.785, 4.123, 12.625], [-7.446, 6.248, 12.789], [-9.854, 6.556, 12.801], [-3.575, 0.047, 12.879], [-11.851, 7.725, 13.146], [-11.311, 3.037, 13.321], [-10.627, 0.264, 13.866], [-3.981, 2.574, 13.926], [-7.578, 8.563, 14.05], [-2.464, 6.389, 14.167], [-8.97, 4.369, 14.2], [-5.141, 7.323, 14.299], [-1.513, 1.678, 14.429], [-6.521, 3.561, 14.382], [-11.522, 5.229, 14.531], [-10.097, 9.422, 14.537], [-3.572, 9.152, 15.284], [-8.951, 2.036, 15.541], [-2.421, 4.091, 15.631], [-6.482, 1.191, 15.515], [-4.892, 5.111, 15.696], [-4.033, 0.192, 15.659], [-9.975, 7.119, 15.652], [-7.435, 6.149, 15.684], [-12.524, 8.099, 15.723], [-11.303, 2.976, 16.057], [-3.306, 6.869, 16.793], [-8.297, 8.829, 16.821], [-11.47, 0.544, 16.769], [-4.824, 2.756, 16.796], [-9.774, 4.845, 16.906], [-12.464, 5.777, 17.274], [-5.901, 7.831, 17.222], [-10.898, 9.815, 17.277], [-2.431, 1.782, 17.275], [-7.426, 3.776, 17.244], [-10.478, 7.33, 18.27], [-3.936, 9.299, 18.204], [-6.987, 1.335, 18.244], [-12.048, 3.355, 18.452], [-5.496, 5.344, 18.262], [-12.979, 8.315, 18.512], [-4.504, 0.341, 18.487], [-9.516, 2.314, 18.422], [-3.002, 4.332, 18.462], [-7.98, 6.339, 18.514], [-3.416, 6.804, 19.52], [-8.41, 8.803, 19.53], [-11.491, 0.799, 19.513], [-4.948, 2.805, 19.524], [-9.952, 4.806, 19.578], [-12.349, 5.801, 19.973], [-5.806, 7.785, 19.928], [-10.815, 9.76, 19.952], [-2.344, 1.777, 19.967], [-7.347, 3.774, 19.939], [-12.494, 8.134, 21.18], [-4.023, 0.134, 21.137], [-9.022, 2.124, 21.117], [-2.475, 4.136, 21.149], [-7.471, 6.136, 21.139], [-3.443, 9.129, 21.12], [-6.524, 1.135, 21.124], [-11.519, 3.129, 21.196], [-4.972, 5.136, 21.118], [-9.978, 7.13, 21.147], [-2.609, 6.478, 22.354], [-7.615, 8.484, 22.323], [-10.696, 0.496, 22.332], [-4.147, 2.49, 22.332], [-9.152, 4.486, 22.326], [-11.546, 5.463, 22.782], [-5.004, 7.459, 22.741], [-10.014, 9.447, 22.747], [-1.55, 1.454, 22.764], [-6.543, 3.462, 22.72], [-11.992, 7.926, 23.848], [-5.441, 9.925, 23.786], [-8.507, 1.923, 23.742], [-1.969, 3.933, 23.833], [-6.978, 5.934, 23.796], [-2.96, 8.927, 24.013], [-6.014, 0.928, 23.983], [-10.999, 2.92, 24.009], [-4.47, 4.944, 23.966], [-9.485, 6.931, 23.996], [-2.495, 6.462, 25.052], [-7.506, 8.436, 25.005], [-10.602, 0.421, 25.029], [-4.022, 2.474, 25.019], [-9.045, 4.468, 25.012], [-11.653, 5.485, 25.509], [-5.105, 7.501, 25.472], [-10.128, 9.464, 25.47], [-1.651, 1.467, 25.483], [-6.642, 3.483, 25.416], [-3.414, 9.104, 26.686], [-6.507, 1.092, 26.564], [-11.513, 3.125, 26.616], [-4.949, 5.146, 26.573], [-10.002, 7.156, 26.628], [-12.472, 8.108, 26.767], [-4.0, 0.109, 26.588], [-9.025, 2.087, 26.526], [-2.464, 4.145, 26.748], [-7.444, 6.144, 26.684]]}}, {"contact_face": "(010)", "contact_strains_percent": [-0.6, -5.2], "area_angstrom2": 89.7, "formula": "Hf40Rh76Si118", "electron_barrier_eV": 0.48, "hole_barrier_eV": 0.63, "interface_energy_J_per_m2": 0.04, "depth_of_the_deepest_atom_whose_bonding_differs_from_the_bulks_angstrom": 4.0, "k_mesh": [4, 2, 1], "largest_force_eV_per_angstrom": 0.087, "relaxation_settled": true, "thickest_mixed_layer_angstrom": 3.5, "contact_atoms": 116, "contact_atoms_over_3.6_angstrom_from_the_semiconductors": 77, "structure_from_the_learned_potential": {"lattice_angstrom": [[0.0, 6.662, 0.0], [-13.463, -3.331, 0.0], [-4.988, -0.03, 45.463]], "species": ["Rh", "Rh", "Rh", "Rh", "Hf", "Hf", "Hf", "Hf", "Rh", "Rh", "Rh", "Rh", "Rh", "Rh", "Rh", "Rh", "Hf", "Hf", "Hf", "Hf", "Rh", "Rh", "Rh", "Si", "Si", "Si", "Si", "Si", "Si", "Si", "Rh", "Rh", "Rh", "Si", "Si", "Si", "Si", "Si", "Si", "Si", "Si", "Si", "Si", "Si", "Si", "Si", "Si", "Si", "Si", "Si", "Si", "Si", "Si", "Si", "Si", "Si", "Si", "Si", "Si", "Si", "Si", "Si", "Si", "Si", "Si", "Si", "Si", "Si", "Si", "Si", "Si", "Si", "Si", "Si", "Si", "Si", "Si", "Si", "Si", "Si", "Si", "Si", "Si", "Si", "Si", "Si", "Si", "Si", "Si", "Si", "Si", "Si", "Si", "Si", "Si", "Si", "Si", "Si", "Si", "Si", "Si", "Si", "Si", "Si", "Si", "Si", "Si", "Si", "Si", "Si", "Si", "Si", "Si", "Si", "Si", "Si", "Si", "Si", "Si", "Si", "Si", "Si", "Si", "Si", "Si", "Si", "Si", "Si", "Si", "Si", "Si", "Rh", "Rh", "Si", "Si", "Si", "Si", "Si", "Si", "Rh", "Si", "Si", "Si", "Si", "Si", "Si", "Rh", "Rh", "Rh", "Rh", "Rh", "Rh", "Rh", "Si", "Hf", "Hf", "Hf", "Hf", "Rh", "Rh", "Rh", "Rh", "Rh", "Rh", "Rh", "Rh", "Hf", "Hf", "Hf", "Hf", "Rh", "Rh", "Rh", "Rh", "Hf", "Hf", "Hf", "Hf", "Rh", "Rh", "Rh", "Rh", "Rh", "Rh", "Rh", "Rh", "Hf", "Hf", "Hf", "Hf", "Rh", "Rh", "Rh", "Rh", "Hf", "Hf", "Hf", "Hf", "Rh", "Rh", "Rh", "Rh", "Rh", "Rh", "Rh", "Rh", "Hf", "Hf", "Hf", "Hf", "Rh", "Rh", "Rh", "Rh", "Rh", "Rh", "Rh", "Rh", "Hf", "Hf", "Hf", "Hf", "Rh", "Rh", "Rh", "Rh", "Hf", "Hf", "Hf", "Hf", "Rh", "Rh", "Rh", "Rh"], "cartesian_positions_angstrom": [[-6.224, 2.587, -17.638], [-9.59, 0.126, -17.544], [-2.817, 5.062, -17.511], [-12.935, -2.333, -17.377], [-4.544, 0.569, -17.245], [-7.921, -1.898, -17.25], [-11.307, 2.272, -17.137], [-1.154, 3.104, -17.044], [-5.391, 4.924, -16.1], [-7.068, 0.375, -16.139], [-8.78, 2.475, -16.074], [-2.031, 0.767, -16.024], [-3.757, 2.847, -16.016], [-10.443, -2.1, -15.967], [-0.293, 5.451, -15.913], [-12.05, -0.014, -15.849], [-6.309, 2.595, -14.957], [-9.516, 0.242, -14.85], [-2.675, 5.005, -14.746], [-13.062, -2.203, -14.621], [-4.48, 0.443, -14.508], [-7.872, -1.926, -14.492], [-11.244, 2.366, -14.11], [-13.454, 0.742, -14.078], [-6.872, 0.138, -13.797], [-2.247, 0.894, -13.652], [-5.373, 4.901, -13.66], [-10.341, -2.111, -13.626], [-8.842, 2.671, -13.612], [-4.009, 2.712, -13.596], [-11.558, -0.208, -12.934], [-1.845, 3.164, -12.748], [-5.682, 1.404, -12.147], [-1.898, 5.583, -11.727], [-11.528, 2.218, -11.675], [-7.817, 2.281, -11.489], [-13.371, -1.121, -11.455], [-9.692, -1.083, -11.417], [-5.71, -1.114, -11.412], [-3.646, 2.302, -11.107], [-13.44, 3.287, -10.77], [-7.699, 0.024, -10.702], [-3.76, -0.035, -10.628], [-9.715, 3.359, -10.588], [-5.779, 3.342, -10.558], [-11.54, 0.102, -10.526], [-1.711, 3.484, -10.428], [-13.459, 3.322, -8.364], [-7.688, -0.0, -8.306], [-3.83, -0.015, -8.263], [-9.636, 3.334, -8.24], [-5.791, 3.304, -8.217], [-11.539, 0.016, -8.193], [-1.891, 3.343, -8.132], [-11.566, -2.23, -7.476], [-1.898, 1.079, -7.476], [-7.707, 4.447, -7.469], [-5.764, 1.081, -7.468], [-9.596, 1.113, -7.463], [-3.862, 4.437, -7.455], [-13.44, 1.155, -7.436], [-7.693, 4.442, -5.104], [-3.846, 4.442, -5.104], [-5.77, 1.11, -5.104], [0.0, 4.442, -5.104], [-1.923, 1.11, -5.104], [-9.616, 1.11, -5.104], [-11.539, -2.221, -5.104], [-5.77, -1.11, -4.318], [-1.923, 5.552, -4.318], [-3.846, 2.221, -4.318], [-11.539, 2.221, -4.318], [0.0, 2.221, -4.318], [-7.693, 2.221, -4.318], [-9.616, -1.11, -4.318], [-5.77, -1.11, -1.963], [-1.923, 5.552, -1.963], [-3.846, 2.221, -1.963], [-11.539, 2.221, -1.963], [0.0, 2.221, -1.963], [-7.693, 2.221, -1.963], [-9.616, -1.11, -1.963], [-3.846, 0.0, -1.178], [0.0, 6.662, -1.178], [-1.923, 3.331, -1.178], [-9.616, 3.331, -1.178], [-11.539, 0.0, -1.178], [-5.77, 3.331, -1.178], [-7.693, 0.0, -1.178], [-3.846, 0.0, 1.178], [0.0, 6.662, 1.178], [-1.923, 3.331, 1.178], [-9.616, 3.331, 1.178], [-11.539, 0.0, 1.178], [-5.77, 3.331, 1.178], [-7.693, 0.0, 1.178], [-1.923, 1.11, 1.963], [-11.539, -2.221, 1.963], [0.0, 4.442, 1.963], [-7.693, 4.442, 1.963], [-9.616, 1.11, 1.963], [-3.846, 4.442, 1.963], [-5.77, 1.11, 1.963], [-1.923, 1.11, 4.318], [-11.539, -2.221, 4.318], [0.0, 4.442, 4.318], [-7.693, 4.442, 4.318], [-9.616, 1.11, 4.318], [-3.846, 4.442, 4.318], [-5.77, 1.11, 4.318], [0.0, 2.221, 5.104], [-9.616, -1.11, 5.104], [-11.539, 2.221, 5.104], [-5.77, -1.11, 5.104], [-7.693, 2.221, 5.104], [-1.923, 5.552, 5.104], [-3.846, 2.221, 5.104], [-13.457, -1.118, 7.432], [-7.718, 2.351, 7.436], [-5.694, -1.039, 7.44], [-3.881, 2.178, 7.494], [-1.96, 5.475, 7.503], [-9.579, -1.011, 7.517], [-11.502, 2.194, 7.487], [-0.002, 6.615, 8.057], [-7.611, 0.135, 8.143], [-5.784, 3.41, 8.197], [-1.948, 3.209, 8.293], [-9.66, 3.42, 8.281], [-11.553, -0.033, 8.344], [-3.799, -0.004, 8.447], [-10.107, -1.297, 10.128], [-11.467, 1.326, 10.287], [-7.134, 0.602, 10.378], [-0.173, 6.659, 10.331], [-1.744, 2.286, 10.492], [-6.092, 3.775, 10.481], [-9.758, 2.969, 10.645], [-4.823, -0.094, 10.728], [-2.464, 0.036, 11.068], [-13.165, -0.056, 10.959], [-7.968, -1.706, 11.228], [-9.533, 0.522, 11.591], [-11.859, -2.614, 11.619], [-2.161, 4.404, 11.759], [-5.243, 2.094, 11.854], [-7.852, 2.302, 11.845], [-4.507, 4.656, 12.099], [-13.405, 1.952, 12.368], [-11.58, -0.377, 12.596], [-6.597, -0.072, 12.632], [-2.897, 2.305, 12.742], [-9.719, -2.388, 12.731], [-1.341, 0.345, 13.146], [-10.778, 1.986, 13.717], [-4.145, 0.087, 13.783], [-0.47, 2.933, 13.875], [-7.19, 4.386, 13.899], [-9.06, 0.031, 13.995], [-12.478, -2.549, 14.06], [-5.627, 2.356, 14.139], [-2.304, 4.893, 14.166], [-1.766, 0.863, 15.375], [-8.49, 2.539, 15.269], [-5.072, 4.961, 15.475], [-11.799, 0.057, 15.412], [-10.09, -1.978, 15.393], [-6.853, 0.455, 15.439], [-3.42, 2.897, 15.494], [-0.022, 5.488, 15.528], [-11.17, 2.63, 16.568], [-7.819, -1.604, 16.641], [-1.106, 3.403, 16.623], [-4.518, 0.866, 16.626], [-12.894, -1.88, 17.109], [-9.542, 0.637, 17.072], [-2.831, 5.581, 17.127], [-6.221, 3.044, 17.122], [-0.306, 5.802, 18.171], [-10.379, -1.678, 18.134], [-3.688, 3.274, 18.17], [-7.048, 0.764, 18.193], [-12.071, 0.402, 18.283], [-8.716, 2.877, 18.267], [-1.988, 1.208, 18.3], [-5.358, -1.305, 18.315], [-11.212, 2.686, 19.367], [-7.868, -1.504, 19.405], [-1.135, 3.492, 19.391], [-4.502, 0.986, 19.396], [-12.879, -2.006, 19.812], [-9.509, 0.5, 19.803], [-2.783, 5.472, 19.826], [-6.141, 2.98, 19.827], [-11.785, 0.003, 21.027], [-8.417, 2.499, 21.036], [-1.697, 0.82, 21.044], [-5.058, 4.988, 21.058], [-0.007, 5.406, 21.033], [-10.105, -2.075, 21.034], [-3.376, 2.902, 21.049], [-6.738, 0.414, 21.058], [-10.691, 2.007, 22.244], [-7.331, 4.498, 22.279], [-0.602, 2.83, 22.25], [-3.97, 0.331, 22.278], [-12.35, -2.684, 22.674], [-8.969, -0.169, 22.682], [-2.256, 4.808, 22.701], [-5.61, 2.325, 22.713], [-1.394, 0.43, 23.776], [-11.476, -0.398, 23.737], [-4.756, 4.612, 23.811], [-8.11, 2.115, 23.784], [-13.169, 1.671, 23.904], [-9.788, 4.197, 23.899], [-3.084, 2.52, 23.938], [-6.428, 0.038, 23.939], [-10.639, 1.904, 24.958], [-7.278, 4.402, 25.009], [-0.587, 2.714, 24.971], [-3.928, 0.239, 25.004], [-12.371, -2.588, 25.401], [-8.981, -0.078, 25.419], [-2.317, 4.894, 25.456], [-5.638, 2.43, 25.484], [-0.02, 5.39, 26.583], [-10.069, -2.106, 26.603], [-3.386, 2.896, 26.705], [-6.698, 0.399, 26.667], [-11.785, -0.015, 26.556], [-8.373, 2.473, 26.67], [-1.711, 0.817, 26.664], [-5.043, 5.001, 26.723]]}, "structure_relaxed_in_r2scan": {"lattice_angstrom": [[0.0, 6.662, 0.0], [-13.463, -3.331, 0.0], [-4.957, -0.045, 45.48]], "species": ["Rh", "Rh", "Rh", "Rh", "Hf", "Hf", "Hf", "Hf", "Rh", "Rh", "Rh", "Rh", "Rh", "Rh", "Rh", "Rh", "Hf", "Hf", "Hf", "Hf", "Rh", "Rh", "Rh", "Si", "Si", "Si", "Si", "Si", "Si", "Si", "Rh", "Rh", "Rh", "Si", "Si", "Si", "Si", "Si", "Si", "Si", "Si", "Si", "Si", "Si", "Si", "Si", "Si", "Si", "Si", "Si", "Si", "Si", "Si", "Si", "Si", "Si", "Si", "Si", "Si", "Si", "Si", "Si", "Si", "Si", "Si", "Si", "Si", "Si", "Si", "Si", "Si", "Si", "Si", "Si", "Si", "Si", "Si", "Si", "Si", "Si", "Si", "Si", "Si", "Si", "Si", "Si", "Si", "Si", "Si", "Si", "Si", "Si", "Si", "Si", "Si", "Si", "Si", "Si", "Si", "Si", "Si", "Si", "Si", "Si", "Si", "Si", "Si", "Si", "Si", "Si", "Si", "Si", "Si", "Si", "Si", "Si", "Si", "Si", "Si", "Si", "Si", "Si", "Si", "Si", "Si", "Si", "Si", "Si", "Si", "Si", "Si", "Rh", "Rh", "Si", "Si", "Si", "Si", "Si", "Si", "Rh", "Si", "Si", "Si", "Si", "Si", "Si", "Rh", "Rh", "Rh", "Rh", "Rh", "Rh", "Rh", "Si", "Hf", "Hf", "Hf", "Hf", "Rh", "Rh", "Rh", "Rh", "Rh", "Rh", "Rh", "Rh", "Hf", "Hf", "Hf", "Hf", "Rh", "Rh", "Rh", "Rh", "Hf", "Hf", "Hf", "Hf", "Rh", "Rh", "Rh", "Rh", "Rh", "Rh", "Rh", "Rh", "Hf", "Hf", "Hf", "Hf", "Rh", "Rh", "Rh", "Rh", "Hf", "Hf", "Hf", "Hf", "Rh", "Rh", "Rh", "Rh", "Rh", "Rh", "Rh", "Rh", "Hf", "Hf", "Hf", "Hf", "Rh", "Rh", "Rh", "Rh", "Rh", "Rh", "Rh", "Rh", "Hf", "Hf", "Hf", "Hf", "Rh", "Rh", "Rh", "Rh", "Hf", "Hf", "Hf", "Hf", "Rh", "Rh", "Rh", "Rh"], "cartesian_positions_angstrom": [[-6.249, 2.618, -17.658], [-9.598, 0.16, -17.568], [-2.861, 5.09, -17.522], [-12.956, -2.313, -17.378], [-4.559, 0.611, -17.252], [-7.924, -1.866, -17.252], [-11.306, 2.307, -17.164], [-1.179, 3.134, -17.031], [-5.406, 4.966, -16.118], [-7.086, 0.422, -16.131], [-8.776, 2.52, -16.087], [-2.049, 0.765, -16.033], [-3.731, 2.883, -16.042], [-10.447, -2.077, -15.962], [-0.27, 5.482, -15.884], [-12.074, 0.007, -15.886], [-6.278, 2.659, -14.98], [-9.562, 0.279, -14.887], [-2.668, 5.03, -14.709], [-13.052, -2.175, -14.622], [-4.489, 0.48, -14.521], [-7.883, -1.875, -14.474], [-11.212, 2.415, -14.103], [-13.454, 0.74, -14.078], [-6.875, 0.2, -13.815], [-2.24, 0.935, -13.657], [-5.383, 4.939, -13.635], [-10.315, -2.076, -13.607], [-8.812, 2.68, -13.622], [-4.005, 2.767, -13.595], [-11.562, -0.202, -12.941], [-1.842, 3.17, -12.734], [-5.68, 1.551, -12.246], [-1.918, 5.566, -11.721], [-11.536, 2.227, -11.67], [-7.828, 2.256, -11.467], [-13.396, -1.124, -11.434], [-9.734, -1.108, -11.368], [-5.728, -1.109, -11.365], [-3.642, 2.246, -11.089], [-13.463, 3.28, -10.786], [-7.749, 0.002, -10.706], [-3.745, -0.064, -10.616], [-9.739, 3.337, -10.564], [-5.787, 3.341, -10.567], [-11.58, 0.104, -10.522], [-1.738, 3.47, -10.408], [-13.462, 3.322, -8.368], [-7.699, -0.012, -8.31], [-3.823, -0.024, -8.257], [-9.636, 3.328, -8.224], [-5.78, 3.291, -8.227], [-11.543, 0.016, -8.189], [-1.894, 3.339, -8.117], [-11.571, -2.233, -7.475], [-1.897, 1.076, -7.471], [-7.7, 4.437, -7.472], [-5.768, 1.068, -7.476], [-9.599, 1.103, -7.458], [-3.862, 4.429, -7.449], [-13.443, 1.155, -7.434], [-7.693, 4.442, -5.104], [-3.846, 4.442, -5.104], [-5.77, 1.11, -5.104], [0.0, 4.442, -5.104], [-1.923, 1.11, -5.104], [-9.616, 1.11, -5.104], [-11.539, -2.221, -5.104], [-5.77, -1.11, -4.318], [-1.923, 5.552, -4.318], [-3.846, 2.221, -4.318], [-11.539, 2.221, -4.318], [0.0, 2.221, -4.318], [-7.693, 2.221, -4.318], [-9.616, -1.11, -4.318], [-5.77, -1.11, -1.963], [-1.923, 5.552, -1.963], [-3.846, 2.221, -1.963], [-11.539, 2.221, -1.963], [0.0, 2.221, -1.963], [-7.693, 2.221, -1.963], [-9.616, -1.11, -1.963], [-3.846, 0.0, -1.178], [0.0, 6.662, -1.178], [-1.923, 3.331, -1.178], [-9.616, 3.331, -1.178], [-11.539, 0.0, -1.178], [-5.77, 3.331, -1.178], [-7.693, 0.0, -1.178], [-3.846, 0.0, 1.178], [0.0, 6.662, 1.178], [-1.923, 3.331, 1.178], [-9.616, 3.331, 1.178], [-11.539, 0.0, 1.178], [-5.77, 3.331, 1.178], [-7.693, 0.0, 1.178], [-1.923, 1.11, 1.963], [-11.539, -2.221, 1.963], [0.0, 4.442, 1.963], [-7.693, 4.442, 1.963], [-9.616, 1.11, 1.963], [-3.846, 4.442, 1.963], [-5.77, 1.11, 1.963], [-1.923, 1.11, 4.318], [-11.539, -2.221, 4.318], [0.0, 4.442, 4.318], [-7.693, 4.442, 4.318], [-9.616, 1.11, 4.318], [-3.846, 4.442, 4.318], [-5.77, 1.11, 4.318], [0.0, 2.221, 5.104], [-9.616, -1.11, 5.104], [-11.539, 2.221, 5.104], [-5.77, -1.11, 5.104], [-7.693, 2.221, 5.104], [-1.923, 5.552, 5.104], [-3.846, 2.221, 5.104], [-13.55, -1.124, 7.442], [-7.802, 2.268, 7.445], [-5.821, -1.104, 7.424], [-3.929, 2.156, 7.462], [-2.04, 5.478, 7.557], [-9.776, -1.103, 7.429], [-11.592, 2.169, 7.457], [-0.065, 6.617, 8.102], [-7.734, 0.035, 8.16], [-5.838, 3.334, 8.142], [-2.026, 3.187, 8.33], [-9.71, 3.332, 8.344], [-11.673, -0.028, 8.301], [-3.974, -0.019, 8.385], [-9.289, -0.924, 9.791], [-11.418, 1.291, 10.232], [-7.375, 0.587, 10.398], [0.137, 6.463, 10.394], [-1.677, 2.256, 10.528], [-5.884, 3.648, 10.43], [-9.752, 2.984, 10.718], [-4.511, -0.019, 10.758], [-2.158, -0.004, 11.222], [-13.111, -0.027, 10.975], [-7.668, -1.822, 11.233], [-9.532, 0.506, 11.653], [-11.881, -2.508, 11.852], [-1.995, 4.325, 11.798], [-5.135, 2.089, 11.898], [-7.819, 2.356, 11.881], [-4.315, 4.667, 12.015], [-13.317, 1.957, 12.508], [-11.577, -0.262, 12.715], [-6.436, -0.05, 12.496], [-2.836, 2.294, 12.815], [-9.633, -2.136, 12.495], [-1.255, 0.354, 13.314], [-10.597, 2.113, 13.744], [-4.081, 0.053, 13.83], [-0.443, 2.933, 13.987], [-7.136, 4.41, 13.946], [-8.922, 0.087, 13.986], [-12.436, -2.522, 14.204], [-5.58, 2.372, 14.166], [-2.264, 4.901, 14.218], [-1.734, 0.868, 15.525], [-8.405, 2.581, 15.403], [-5.04, 4.985, 15.57], [-11.725, 0.106, 15.486], [-10.03, -1.892, 15.316], [-6.779, 0.489, 15.47], [-3.397, 2.898, 15.53], [0.054, 5.474, 15.577], [-11.078, 2.704, 16.576], [-7.807, -1.561, 16.659], [-1.08, 3.419, 16.697], [-4.484, 0.884, 16.692], [-12.837, -1.847, 17.139], [-9.513, 0.667, 17.118], [-2.798, 5.596, 17.172], [-6.19, 3.088, 17.171], [-0.292, 5.859, 18.17], [-10.352, -1.624, 18.117], [-3.681, 3.314, 18.179], [-7.032, 0.814, 18.188], [-12.064, 0.46, 18.333], [-8.711, 2.926, 18.324], [-1.99, 1.254, 18.389], [-5.355, -1.256, 18.398], [-11.191, 2.721, 19.395], [-7.846, -1.474, 19.436], [-1.104, 3.524, 19.437], [-4.479, 1.015, 19.448], [-12.862, -1.976, 19.835], [-9.492, 0.53, 19.82], [-2.772, 5.492, 19.865], [-6.129, 3.006, 19.864], [-11.761, 0.034, 21.048], [-8.402, 2.524, 21.07], [-1.679, 0.849, 21.087], [-5.047, 5.017, 21.107], [0.013, 5.439, 21.056], [-10.084, -2.05, 21.048], [-3.36, 2.928, 21.081], [-6.722, 0.437, 21.083], [-10.674, 2.041, 22.277], [-7.315, 4.526, 22.32], [-0.576, 2.865, 22.286], [-3.949, 0.36, 22.322], [-12.334, -2.646, 22.694], [-8.964, -0.146, 22.704], [-2.244, 4.835, 22.728], [-5.602, 2.348, 22.74], [-1.376, 0.453, 23.799], [-11.461, -0.37, 23.753], [-4.743, 4.628, 23.828], [-8.099, 2.129, 23.791], [-13.154, 1.698, 23.927], [-9.776, 4.217, 23.936], [-3.074, 2.539, 23.979], [-6.416, 0.058, 23.98], [-10.639, 1.92, 24.98], [-7.268, 4.433, 25.034], [-0.582, 2.742, 24.999], [-3.928, 0.263, 25.038], [-12.354, -2.549, 25.405], [-8.964, -0.05, 25.436], [-2.314, 4.918, 25.463], [-5.624, 2.454, 25.494], [-0.015, 5.429, 26.568], [-10.057, -2.086, 26.613], [-3.38, 2.911, 26.727], [-6.69, 0.429, 26.697], [-11.772, -0.001, 26.588], [-8.37, 2.497, 26.662], [-1.698, 0.847, 26.68], [-5.039, 5.016, 26.755]]}}], "notes_on_the_results": {"notes": ["in all of its cells the two crystals have mixed, so the interface isn't abrupt: the barrier there is that of the mixed layer found, and not of the contact's own crystal and face, and the interface energy includes the heat of that reaction, as far as this thin cell and short search let it go", "the search could add or remove atoms at the chemical potentials given, as if from a reservoir, and the interface energy includes what that gained; had the two crystals been their only source, with pure elements left over, the same cells would give 0.59 J/m², or less if those elements reacted in turn"]}, "run_times": ["structure search with the learned potential PET-MAD, 2 runs (234 to 287 atoms): 1,494 to 1,773 s each on 16 vCPUs (AMD EPYC).", "r²SCAN relaxation in our DFT code (287 atoms): 622 s on 60 vCPUs (Intel Xeon).", "r²SCAN single point in our DFT code (287 atoms): 1,883 s on 60 vCPUs (Intel Xeon).", "r²SCAN relaxation in our DFT code (234 atoms): 685 s on 16 vCPUs (AMD EPYC).", "r²SCAN single point in our DFT code (234 atoms): 277 s on 60 vCPUs (Intel Xeon)."]}